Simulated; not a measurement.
{"property": "migration barrier of a dopant or an impurity", "host": "Al2O3", "host_structure": "θ-phase", "guest": "As", "defect": "interstitial As", "charge": -1, "unpaired_electrons": 0, "choice_of_charge": "A rough first look in r²SCAN tried the charges +5, +3, +1 and −1. This one was taken as the lowest of those over part of the gap. It needn't be the stable one at a given Fermi level.", "definition": "The highest point of the lowest path that was found on which the guest can travel without end in at least one direction, counted from the defect's lowest form (a form is a relaxed local minimum), at a fixed charge and spin. As for diffusion in equilibrium, the path needn't pass through that form, though a guest that starts there has to get out of it first. The guest may take a host atom's site while that atom stays beside it (within 3.3 Å for the lowest form, unless the path has a lower one, and about 4.7 Å on the way, or 0.3 Å more in the larger cell). It leaves out the energy to form the defect, and any trapping at others.", "method": "Plane-wave PAW DFT in our DFT code, on the host's r²SCAN lattice, with the supercell fixed and all atoms free. Forms were relaxed from many starts and joined by climbing-image elastic bands, in r²SCAN at 420 eV, in 100 sites with one mean-value k-point. The search then went on from its low forms and hops in 240 sites with the Γ point. In all it took 126 relaxations and 118 bands in r²SCAN. r²SCAN's barrier is from single points on the deciding structures, at 520 eV with one mean-value k-point. HSE06's adds to each of those the change from r²SCAN to HSE06 in the 100-site cell, where both relaxed the forms and the bands. HSE06 had no search of its own. The barrier has no spin polarisation. Single points at 420 eV, with the searches' k-points, then tested the lowest form and the highest saddle against r²SCAN's triplet and, if that lay under 2.5 eV above, against a start with opposite spins. Warnings about magnetism can come from those. A charged cell has a uniform background, and no correction, which would nearly cancel in a barrier. There is no zero-point, thermal, spin–orbit or added dispersion term.", "known_errors": "Against measured barriers of interstitials, r²SCAN missed 13 in covalent semiconductors, mostly silicon, by 0.11 eV on average (at worst 0.75 too low); 5 of H, Li and He in TiO₂, SnO₂ and In₂O₃ by 0.42 eV on average (at worst 1.15 too low); and 10 loosely measured ones, most in nitrides, by 0.43 eV on average (at worst 1.15 too low). HSE06 did about as well. None was of a halogen or in HfO₂, ZrO₂ or Al₂O₃, and a measured barrier can include trapping or be along a harder direction. The search can miss a lower form or path. A second one, with other random starts and twice the effort, moved 3 of 97 barriers by over 0.1 eV. VASP, on the same structures, came within 0.02 eV of 18 r²SCAN barriers of closed-shell defects in hosts with a gap, on average, and 0.11 at worst.", "migration_barrier_eV": {"r2SCAN": 0.26, "HSE06": 0.26}, "r2SCAN_barrier_is_for_travel": "along [0 1 0]", "directions": {"about": "These are r²SCAN's as relaxed, and those by extent count from form A. Directions and planes are in the conventional cell, and stand for their equivalents, which together may span more dimensions than one path does. All but the lowest had a lighter search, and so are upper bounds.", "r2SCAN_barriers_by_extent_of_travel_eV": {"along [0 1 0]": 0.26, "within the (2 0 -1) plane": 3.18}, "if_it_never_rests_on_a_host_site": {"r2SCAN_barrier_eV": 0.12, "from_a_form_whose_r2SCAN_energy_is_eV": 0.14, "which_is": "As between the sites. Nearest to the guest are 1 O at 1.82 Å and 1 Al at 2.22 Å."}}, "path": {"about": "Structures and energies here are r²SCAN's as relaxed, before the final single points, and energies count from form A. A letter stands for all of a form's copies by symmetry, and a hop may be taken either way. Up to five of the lowest forms are listed, with those on the path. Other atoms than those named may lie well off their sites.", "forms": {"A": {"r2SCAN_energy_eV": 0.0, "is": "As on a site of O, with a displaced O atom 1.7 Å from it. Nearest to the guest are 1 O at 1.72 Å."}, "B": {"r2SCAN_energy_eV": 0.14, "is": "As between the sites. Nearest to the guest are 1 O at 1.82 Å and 1 Al at 2.22 Å."}, "C": {"r2SCAN_energy_eV": 0.58, "is": "As 1.0 Å from a site of O, with a displaced O atom 1.8 Å from it. Nearest to the guest are 1 O at 1.84 Å and 1 Al at 2.27 Å."}, "D": {"r2SCAN_energy_eV": 0.69, "is": "As between the sites. Nearest to the guest are 2 O at 2.05 to 2.07 Å and 4 Al at 2.25 to 2.43 Å."}, "E": {"r2SCAN_energy_eV": 0.73, "is": "As 0.7 Å from a site of O, with a displaced O atom 1.8 Å from it. Nearest to the guest are 1 O at 1.76 Å."}}, "hops": [{"hop": 1, "between": ["B", "B"], "largest_moves": "As by 1.5 Å", "r2SCAN_energies_along_it_eV": [0.14, 0.2, 0.26, 0.17, 0.14, 0.14], "is_the_highest": true}], "a_sequence_of_hops_that_repeats": [1], "at_the_highest_saddle": "Nearest to the guest are 2 O at 2.02 Å and 2 Al at 2.22 Å.", "r2SCAN_top_of_the_lowest_path_found_that_passes_through_A_as_relaxed_eV": 1.49}, "r2SCAN_as_relaxed_by_sites_in_the_supercell_eV": {"100": 0.31, "240": 0.26, "100, for the larger cell's form and saddle": 0.31}, "structures": {"about": "The cells are the host's r²SCAN ones. The atoms are those within 4.5 Å of the guest, in Å from it, as r²SCAN relaxed them. The saddle needn't lie beside the lowest form.", "space_group": "C2/m (12)", "conventional_cell_ang": [[11.807, 0.0, 0.0], [0.0, 2.909, 0.0], [-1.365, 0.0, 5.451]], "supercell_ang": [[2.729, 8.728, -10.903], [2.729, -8.728, -10.903], [-13.171, 0.0, 5.451]], "lowest_form": ["As 0.00 0.00 0.00", "O -1.68 0.00 -0.36", "Al 0.65 0.00 2.13", "Al 0.44 -1.66 -1.52", "Al 0.44 1.66 -1.52", "O 0.55 0.00 -2.83", "O 1.50 -1.53 1.96", "O 1.50 1.53 1.96", "O 2.28 -1.49 -1.06", "O 2.28 1.49 -1.06", "O -1.43 -1.60 -2.11", "O -1.43 1.61 -2.11", "O 0.11 -3.03 -0.25", "O 0.11 3.03 -0.25", "O -0.90 0.00 2.95", "Al -2.70 -1.37 -0.71", "Al -2.70 1.37 -0.71", "O -2.53 -1.56 1.10", "O -2.53 1.56 1.10", "Al 3.16 0.00 -0.74", "Al 0.45 -2.87 1.47", "Al 0.45 2.88 1.47", "Al -2.69 0.00 2.10", "Al -1.25 0.00 -3.38", "O 3.54 0.00 0.99", "O -3.83 0.00 -1.08", "O -0.82 -2.90 2.76", "O -0.82 2.90 2.76", "O 0.59 -3.00 -2.78", "O 0.59 3.00 -2.78", "Al 3.31 -1.48 2.13", "Al 3.31 1.48 2.13", "Al 3.20 -2.94 -0.73", "Al 3.20 2.94 -0.73", "Al 1.86 0.00 -4.01"], "highest_saddle": ["As 0.00 0.00 0.00", "O -1.72 0.71 0.78", "O 1.72 -0.71 -0.78", "Al -1.63 0.71 -1.33", "Al 1.63 -0.72 1.32", "Al -1.68 -0.82 1.90", "Al 1.68 0.81 -1.90", "O 0.31 -0.79 2.61", "O -0.31 0.79 -2.61", "Al 1.52 2.07 1.03", "Al -1.52 -2.07 -1.03", "O 1.43 2.27 -0.73", "O -1.43 -2.27 0.73", "O 2.61 0.74 1.48", "O -2.61 -0.74 -1.48", "O 0.26 2.15 2.37", "O -0.26 -2.15 -2.37", "Al -1.61 2.20 1.81", "Al 1.61 -2.20 -1.81", "O -2.54 2.20 -1.45", "O 2.54 -2.20 1.45", "O -1.72 0.69 3.22", "O 1.72 -0.69 -3.22", "O -1.22 3.60 0.60", "O 1.22 -3.61 -0.60", "Al 0.12 0.68 3.81", "Al -0.12 -0.68 -3.81", "O -3.50 -0.81 1.54", "O 3.50 0.81 -1.54", "Al -1.58 3.63 -1.12", "Al 1.58 -3.63 1.12", "O 1.73 2.22 -3.21", "O -1.72 -2.22 3.21", "O -0.29 3.66 -2.38", "O 0.29 -3.66 2.38", "O -3.45 2.24 1.50", "O 3.45 -2.24 -1.50", "Al 1.59 3.70 -1.79", "Al -1.58 -3.70 1.79", "Al -0.13 2.18 -3.82", "Al 0.13 -2.19 3.82", "Al -4.25 0.72 1.13", "Al 4.25 -0.72 -1.13"]}, "warnings_in_any_run_including_those_set_aside": {"cutoff_below_recommended": "The cutoff of 420 eV is below the recommended 500 eV.", "neb_end_point": "The last end point is at least 0.012 eV higher than another geometry on the same side of the energy maximum, so the barrier from this end point is underestimated.", "barrier_in_doubt": "The path is highest at an end point, so it has no barrier, to the accuracy of force_tolerance."}, "run_times": ["a first look at one charge, with several r²SCAN relaxations side by side, in our DFT code (101 atoms): 158 s on 16 vCPUs (AMD EPYC).", "a stretch of the search, which is many r²SCAN relaxations and elastic bands, in our DFT code, 3 runs (101 to 241 atoms): 1,830 to 6,300 s each on 16 vCPUs (AMD EPYC).", "r²SCAN single point, in our DFT code, 2 runs (101 atoms): 12 to 17 s each on 16 vCPUs (AMD EPYC).", "r²SCAN single point, at the higher cutoff and on the finer mesh, in our DFT code, 3 runs (241 atoms): 31 to 37 s each on 16 vCPUs (AMD EPYC).", "relaxations in r²SCAN and then in HSE06, in our DFT code, 2 runs (101 atoms): 59 to 67 s each on 16 vCPUs (AMD EPYC).", "elastic bands in r²SCAN and then in HSE06, with their ends' relaxations, in our DFT code (101 atoms): 369 s on 16 vCPUs (AMD EPYC).", "HSE06 single point, in our DFT code (101 atoms): 49 s on 16 vCPUs (AMD EPYC).", "r²SCAN single points that test a closed shell against spin-polarised states, in our DFT code, 3 runs (101 to 241 atoms): 37 to 94 s each on 16 vCPUs (AMD EPYC)."]}